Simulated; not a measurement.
{"formula": "RbInPo2", "space_group": "I4/mcm", "property": "effective masses", "method": {"name": "r²SCAN+rVV10 without spin–orbit coupling or phonons, as the bare bands' conductivity masses, averaged over each edge's carriers at 300 K", "program": "The DFT code and BoltzTraP2 26.3.1"}, "notes": ["A carrier's mass is the harmonic mean over directions.", "The distance to the next band is the least at one k-point, among the states within 0.1 eV of the edge.", "Spin–orbit coupling on its heavy atoms can change the masses markedly.", "Coordinates of k are in the reciprocal axes of the conventional cell.", "The remaining notes are on the crystal's structure and ground state.", "Nearly all the compounds of Po from which the hull is built are copies of like elements' compounds, so a missing competing phase is likelier than usual.", "Without spin–orbit coupling, the gap in r²SCAN+rVV10 of a compound of Pb, Bi or Po can be far wider than the real one, as it is in PbTe and Bi₂Te₃.", "With spin–orbit coupling a gap in r²SCAN+rVV10 is usually too narrow, so it needn't be nearer the real one than the gap without."], "caution": "Some of these results are doubtful; see the notes after them.", "values": {"electron_mass_mₑ": 0.26, "electron_masses_by_direction_mₑ": {"in the ab plane": 0.28, "along c": 0.24}, "electron_density_of_states_mass_mₑ": 0.26, "effective_density_of_conduction_states_at_300_K_per_cm3": 3.3e+18, "conduction_bottom_at": "zone-boundary point k = (1, 0, 0)", "distance_to_the_next_conduction_band_eV": 1.73, "hole_mass_mₑ": 0.73, "hole_masses_by_direction_mₑ": {"in the ab plane": 0.63, "along c": 1.1}, "hole_density_of_states_mass_mₑ": 2.0, "effective_density_of_valence_states_at_300_K_per_cm3": 7.3e+19, "valence_top_at": "near k = (0.2, 0.2, 0)", "distance_to_the_next_valence_band_eV": 0.0}, "structure": {"cell": {"a": 9.002, "c": 7.53}, "sites": [["Rb", "4a", 0, 0, 0.25], ["In", "4b", 0, 0.5, 0.25], ["Po", "8h", 0.1756, 0.6756, 0]], "relaxed_in": "r²SCAN+rVV10", "starting_structure": "a guess, made by putting other elements into another crystal's structure, with its cell estimated from like compounds, by learned potentials and a fit to DFT's volumes"}, "ground_state": {"method": "r²SCAN+rVV10", "program": "dft", "energy_above_hull_meV_per_atom": 0, "magnetic_order": "none"}, "notes_on_the_results": {"notes": ["With spin–orbit coupling the valence top is at Γ, so the holes' masses may differ from these.", "The remaining notes are on the crystal's structure and ground state.", "An estimate puts this formula's other structure higher. It rests on a stored DFT result in the DFT code's r²SCAN, shifted by a fit to the scale of the DFT code's r²SCAN+rVV10. Only the shift depends on a structure that a learned potential relaxed."], "on_the_method": {"known_error": "Spin–orbit coupling takes much of this crystal's gap, so these masses can be far off, which our tests don't cover."}}, "run_times": {"this_property": ["r²SCAN+rVV10 single point with band energies (8 atoms, 3×3×3 k-mesh, bands at 27 k-points): 27 s on 4 vCPUs (Intel Xeon).", "r²SCAN+rVV10 single point with band energies, 5 runs (8 atoms, 3×3×3 k-mesh): from 17 s (bands at 320 k-points) to 43 s (bands at 248 k-points) on 16 vCPUs, summing to 2.4 min.", "BoltzTraP2, band interpolation and Boltzmann transport (8 atoms, 5 bands, 637 irreducible k-points): 14 s on 4 vCPUs (AMD EPYC).", "Together these used 41 vCPU-minutes."]}}